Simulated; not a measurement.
{"formula": "Ag2CuFeF7", "space_group": "C2/c", "property": "dielectric response", "method": {"name": "r²SCAN+U (U = 2.5 eV on Fe) finite displacements for the vibrations and the Born charges, by forces and Berry phases, and HSE06 perturbation theory for the electronic permittivity, at 0 K, in its magnetic order", "program": "dft", "known_error": "In our tests of this method on magnetic insulators in which HSE06 gave a value, most of them with a U, the electronic permittivity was typically 5% from the measured one (12 crystals, whose mean errors reached 10%), and the static one typically 7% (15, many measured at room temperature, whose mean errors reached 21%)."}, "notes": ["Perturbation theory here doesn't take r²SCAN with spin, so the electronic permittivity is HSE06's, on the same structure.", "The indices and the reflectance, at normal incidence, hold well below the gap and above the vibrations, and the polarisability is by Clausius and Mossotti's relation. A single permittivity is a mean over directions, and the single index and the reflectance follow from the mean electronic permittivity. The principal indices are listed lowest first, and the birefringence is their spread.", "Tensors have x along a and y in the plane of a and b, and a Born tensor is that of the atom at its site's listed position, with a row for each direction of the field. An element's sites are numbered in the structure's order.", "The listed frequencies are harmonic, at Γ and transverse, with each degenerate set given once. Stability away from Γ wasn't calculated.", "The remaining notes are on the crystal's structure and ground state.", "r²SCAN+U can choose the wrong magnetic order, or give one to a crystal that really has none."], "caution": "Some of these results are doubtful; see the notes after them.", "structure": {"cell": {"a": 12.566, "b": 7.474, "c": 7.552, "beta": 124.05}, "sites": [["Ag", "4a", 0, 0, 0], ["Ag", "4c", 0.25, 0.25, 0], ["Cu", "4d", 0.25, 0.25, 0.5], ["Fe", "4b", 0, 0.5, 0], ["F", "4e", 0, 0.5697, 0.25], ["F", "8f", 0.1156, 0.3073, 0.149], ["F", "8f", 0.1419, 0.3364, 0.5943], ["F", "8f", 0.1577, 0.0316, 0.4231]], "relaxed_in": "r²SCAN+U (U = 2.5 eV on Fe)", "starting_structure": "a guess, made by putting other elements into another crystal's structure, and relaxing or resizing it with learned potentials"}, "values": {"static_permittivity": 9.01, "electronic_permittivity": 2.7, "ionic_permittivity": 6.32, "refractive_index": 1.64, "principal_refractive_indices": [1.61, 1.651, 1.663], "birefringence": 0.054, "reflectance_below_the_gap": 0.059, "electronic_polarisability_Å3_per_formula_unit": 12.7, "static_permittivity_tensor": [[7.67, 0, 1.18], [0, 8.9, 0], [1.18, 0, 10.5]], "electronic_permittivity_tensor": [[2.73, 0, 0.01], [0, 2.77, 0], [0.01, 0, 2.59]], "born_charges_e": [{"site": "Ag1", "mean": 1.37, "tensor": [[1.49, -0.07, 0], [-0.05, 1.35, 0.24], [-0.03, 0.16, 1.27]]}, {"site": "Ag2", "mean": 1.37, "tensor": [[1.38, 0.1, -0.1], [-0.02, 1.47, 0], [-0.07, 0.03, 1.25]]}, {"site": "Cu", "mean": 2.12, "tensor": [[2.24, 0.2, -0.01], [0.21, 2.21, 0.26], [0.01, 0.21, 1.9]]}, {"site": "Fe", "mean": 3.7, "tensor": [[3.76, -0.07, 0.11], [0.01, 3.81, -0.15], [-0.05, -0.01, 3.53]]}, {"site": "F1", "mean": -1.32, "tensor": [[-1.31, 0, 0.66], [0, -0.81, 0], [0.68, 0, -1.85]]}, {"site": "F2", "mean": -1.27, "tensor": [[-1.11, 0.34, -0.2], [0.34, -1.46, 0.35], [-0.16, 0.34, -1.25]]}, {"site": "F3", "mean": -1.21, "tensor": [[-1.59, 0.57, -0.03], [0.55, -1.13, 0.17], [-0.04, 0.16, -0.92]]}, {"site": "F4", "mean": -1.13, "tensor": [[-1.07, -0.23, -0.09], [-0.28, -1.43, -0.15], [-0.06, -0.08, -0.88]]}], "infrared_active_frequencies_cm-1": [35, 41, 46, 51, 54, 58, 59, 64, 67, 75, 98, 102, 107, 109, 132, 139, 151, 153, 159, 166, 171, 184, 199, 212, 224, 227, 232, 234, 262, 263, 277, 292, 344, 344, 375, 458, 460, 480, 485, 492, 516, 521], "permittivity_that_each_adds": [0.18, 0.13, 0.1, 0.13, 0.33, 0.0, 0.06, 0.59, 0.42, 0.3, 0.16, 0.09, 0.36, 0.01, 0.17, 0.05, 0.33, 0.0, 0.04, 0.0, 0.52, 0.15, 0.0, 0.46, 0.17, 0.0, 0.12, 0.0, 0.07, 0.08, 0.21, 0.02, 0.0, 0.13, 0.06, 0.01, 0.22, 0.3, 0.12, 0.16, 0.05, 0.01], "other_optical_frequencies_cm-1": [61, 95, 119, 137, 151, 160, 174, 178, 191, 194, 272, 272, 289, 295, 346, 347, 404, 416, 483, 534, 569], "highest_polar_longitudinal_frequency_cm-1": 582}, "ground_state": {"method": "r²SCAN+U", "program": "dft", "energy_above_hull_meV_per_atom": 7, "magnetic_order": "antiferromagnetic"}, "notes_on_the_results": {"notes": ["Of the 6.32 that the ions add to the mean permittivity, 0.59 comes from the vibration at 64 cm⁻¹ (kinetic energy 70% Ag and 16% F) and 0.52 from that at 171 cm⁻¹ (67% F, 19% Fe and 12% Cu). The lowest vibration that adds 0.1 or more is at 35 cm⁻¹ (89% Ag), and adds 0.18. The polar vibrations' mean frequency, weighted by what each adds and taken over inverse squares, is 85 cm⁻¹.", "The lowest optical vibration's kinetic energy is 89% Ag, and the highest one's 100% F.", "Where the gap without exact exchange is narrow or closed, as it is here, HSE06's electronic permittivity can be far off.", "The structure's symmetry forbids piezoelectricity.", "For comparison, the crystal was relaxed again and calculated wholly in PBEsol, with a U of 7 eV on Cu and 3.5 eV on Fe. Its volume there is 0.3% smaller. Its gap on the k-mesh is then 1.15 eV. That gives a mean electronic permittivity of 3.62 and a static one of 11.1, with the lowest vibration at 31 cm⁻¹. That relaxation, and any run in PBEsol with phonons or Berry phases, count in this record's times, but not in its values.", "The remaining notes are on the crystal's structure and ground state.", "The crystal's relaxation began in space group Imma with 22 atoms in the primitive cell, and didn't keep that symmetry.", "The crystal has moments on Cu, which has no U, and in our tests on such compounds the gap in r²SCAN+U was typically a third of HSE06's."]}, "run_times": {"this_property": ["r²SCAN+U finite-difference Γ-point phonons with their ground state (22 atoms, 72 k-points, spin-polarised): 16 min on 16 vCPUs (AMD EPYC).", "r²SCAN+U single point with Berry-phase polarisation, 34 runs (22 atoms, 5×5×5 k-mesh, spin-polarised): 27 to 84 s each on 16 vCPUs, summing to 27 min.", "HSE06 single point (22 atoms, 3×3×3 k-mesh, spin-polarised): 46 s on 16 vCPUs (AMD EPYC).", "HSE06 DFPT permittivity and Born charges with their ground state (22 atoms, 3×3×3 k-mesh, further k-points of its own for the field's response, spin-polarised): 18 min on 32 vCPUs (Intel Xeon).", "PBEsol+U single point, 4 runs (22 atoms, spin-polarised): from 12 s (24 k-points, light settings) to 37 s (36 k-points) on 4 vCPUs, summing to 98 s.", "PBEsol+U single point (22 atoms, 5×5×5 k-mesh, spin-polarised): 21 s on 16 vCPUs (AMD EPYC).", "PBEsol+U search for the lowest filling of the orbitals, 2 runs (22 atoms, 2×2×2 k-mesh, spin-polarised, light settings): 16 to 36 s each on 4 vCPUs.", "PBEsol+U relaxation (22 atoms, 36 k-points, spin-polarised, 6 steps): 21 s on 16 vCPUs (AMD EPYC).", "PBEsol+U single point with band energies, 2 runs (22 atoms, 5×5×5 k-mesh, spin-polarised): 38 s (bands at 98 k-points) and 68 s (bands at 132 k-points) on 16 vCPUs (AMD EPYC).", "PBEsol+U DFPT Γ-point phonons, permittivity and Born charges with their ground state (22 atoms, 75 k-points, further k-points of its own for the field's response, spin-polarised): 3.8 min on 16 vCPUs (AMD EPYC).", "Together these used 23 vCPU-hours."]}}